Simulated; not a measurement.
{"formula": "EuMo6S8", "space_group": "P-1", "property": "surface energy and work function", "of": {"face": "(0 1 0)", "termination": "half a plane of Eu, with S at 0.82 Å beneath it as cut"}, "method": {"name": "r²SCAN on a slab", "program": "dft", "known_error": "In our r²SCAN tests on four faces of Fe and Ni, work functions were 0.25 to 1.0 eV too low, and Fe's mean surface energy matched measurement; other magnets' are untested."}, "notes": ["The slab was started in the crystal's magnetic order, and no other was tried at the face.", "The surface stress is rough: in our test on one face of a metal, it went from 0.8 to 1.9 N/m with the mesh and the thickness.", "The moments are sizes, for each element's outermost atoms, however deep those lie. Each is within a sphere whose radius is about 0.4 of its atom's shortest bond, so a change in that bond at the face changes the value by that alone.", "The cut leaves half of one plane on each side, and a face that ends in a whole plane can have very different values.", "The cut breaks 9.3 Eu–S (2.81 to 3.11 Å), 4.6 Mo–S (2.61 Å) and 2.3 Mo–Mo (3.29 Å) bonds per nm², for the two new faces together.", "The slab is bare and stoichiometric. A learned potential (PET-OMat) chose its cut and starting positions, from which r²SCAN relaxed it. A reconstruction may have been missed, and no other thickness was tried.", "The remaining notes are on the crystal's structure and ground state.", "The crystal's structure is within 0.1 Å of space group R-3.", "r²SCAN puts Eu's filled 4f levels too high, which narrows the gap of a compound of divalent Eu or closes it, and its volume can be 5% too small.", "r²SCAN can choose the wrong magnetic order in a metal."], "caution": "Some of these results are doubtful; see the notes after them.", "structure": {"cell": {"a": 6.532, "b": 6.577, "c": 6.586, "alpha": 89.37, "beta": 89.4, "gamma": 88.88}, "sites": [["Eu", "1a", 0, 0, 0], ["Mo", "2i", 0.233, 0.561, 0.42], ["Mo", "2i", 0.4189, 0.23, 0.5615], ["Mo", "2i", 0.4376, 0.5815, 0.7697], ["S", "2i", 0.1262, 0.3791, 0.7446], ["S", "2i", 0.2463, 0.2412, 0.2441], ["S", "2i", 0.2561, 0.8751, 0.6224], ["S", "2i", 0.3788, 0.7423, 0.1262]], "relaxed_in": "r²SCAN", "starting_structure": "a measured one from the Crystallography Open Database", "slab": {"atoms": 60, "thickness_A": 13.2, "surface_cell": {"a": 6.59, "b": 13.06, "gamma": 89.4}}}, "values": {"surface_energy_J_per_m2": 0.59, "work_function_eV": 4.58, "tensile_surface_stress_averaged_over_directions_N_per_m": -1.5, "outer_atoms_move_out_from_slab_middle_A": {"Eu": -1.26}, "moment_within_spheres_of_topmost_atoms_μB": {"Eu": 6.59}, "their_moment_within_spheres_in_the_crystal_μB": {"Eu": 6.64}}, "ground_state": {"method": "r²SCAN", "program": "dft", "energy_above_hull_meV_per_atom": 0, "magnetic_order": "ferromagnetic", "kind_of_order_is_decided_in_this_method": false}, "notes_on_the_results": {"notes": ["Relaxing moves Eu atoms by up to 1.4 Å, so the values are of a face that has rearranged, and may no longer end as it was cut.", "Another cut of this face gives 0.67 J/m², as the mean of its two sides.", "The remaining notes are on the crystal's structure and ground state.", "The magnetic order is undecided, since the lowest states are too close to rank with confidence.", "The ground state's Fermi level lies about 0.4 eV below a gap of about 1.1 eV, with 2 holes between them for every 15 atoms."]}, "run_times": {"this_property": ["The learned potential PET-OMat, first guess at the structure, which DFT may not use (15 atoms): 10 s on 4 vCPUs (Intel Xeon).", "The learned potential PET-OMat, screening and relaxations of candidate slabs, 3 runs (at most 96 atoms): from 69 s (1 face) to 4.3 min (15 faces) on 16 vCPUs, summing to 6.7 min.", "r²SCAN relaxation in a fixed cell, 5 runs (spin-polarised, cell with vacuum): from 3.6 min (45 atoms, 24 k-points, 6 steps) to 7.5 min (60 atoms, 18 k-points, 10 steps) on 16 vCPUs (AMD EPYC), summing to 26 min.", "r²SCAN single point, 10 runs (spin-polarised): from 1.9 min (15 atoms, 810 k-points) to 13 min (30 atoms, 450 k-points) on 16 vCPUs, summing to 48 min.", "Together these used 21 vCPU-hours.", "These runs were for 5 cuts of its faces together."]}}